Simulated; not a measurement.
{"formula": "Bi(CO3)F", "space_group": "P-62m", "property": "Seebeck coefficient against doping and temperature", "of": {"carriers": "electrons"}, "method": {"name": "Boltzmann equation at a constant relaxation time, on HSE06's bands with spin–orbit coupling, as our own script fitted them to its levels and r²SCAN's", "program": "The DFT code and BoltzTraP2 26.3.1", "known_error": "In our only tests with gaps over 1 eV in r²SCAN, on three oxides and TiCoSb, whose gaps reach 2.2 eV, it fell short of all 14 measured coefficients, typically by a third."}, "notes": ["BoltzTraP2 interpolated the bands from 99 k-points that symmetry leaves distinct, and misses further points near the edges by about 1 meV.", "Each mass is that of one parabolic band with as many electrons and the same conductivity or Seebeck coefficient.", "The values without an axis are for grains of all orientations side by side.", "While one sign of carrier conducts, the coefficient depends on how the relaxation time changes with energy, and not on its length. The second set of values has scattering in proportion to the density of states, which in doped crystals missed measurements by more, nearly always falling short, and sometimes had the wrong sign.", "The highest power factor is sought among the dopings of 10¹⁷ to 10²¹ per cm³ that give the coefficient the carriers' own sign, and leave the Fermi level within 0.5 eV of the gap.", "Doping only moves the Fermi level in the static crystal's bands, which is crude at 10²¹ per cm³. Phonon drag and polarons are left out, and whether the crystal can be so doped or so heated isn't calculated.", "The remaining notes are on the crystal's structure and ground state.", "With spin–orbit coupling a gap in r²SCAN is usually too narrow, so it needn't be nearer the real one than the gap without."], "structure": {"cell": {"a": 7.118, "c": 4.836}, "sites": [["Bi", "3f", 0.3235, 0, 0], ["C", "3g", 0.6077, 0, 0.5], ["O", "3g", 0.4258, 0, 0.5], ["O", "6i", 0.6931, 0, 0.2677], ["F", "1a", 0, 0, 0], ["F", "2c", "1/3", "2/3", 0]], "relaxed_in": "r²SCAN", "starting_structure": "a guess, made by putting other elements into another crystal's structure, and relaxing or resizing it with learned potentials"}, "values": {"net_doping_per_cm3": [1e+18, 1e+19, 1e+20, 1e+21], "seebeck_coefficient_microvolt_per_K": {"300 K": [-551, -354, -166, -55], "600 K": [-642, -444, -251, -103], "900 K": [-704, -506, -310, -139]}, "seebeck_coefficient_with_scattering_by_density_of_states_microvolt_per_K": {"300 K": [-507, -311, -130, -1], "600 K": [-586, -388, -194, -24], "900 K": [-634, -436, -240, -58]}, "seebeck_coefficient_by_axis_microvolt_per_K": {"a": {"300 K": [-562, -365, -175, -59], "600 K": [-653, -455, -262, -105], "900 K": [-710, -511, -316, -138]}, "c": {"300 K": [-543, -345, -157, -48], "600 K": [-631, -433, -241, -101], "900 K": [-697, -499, -305, -141]}}, "conductivity_over_relaxation_time_1e18_per_ohm_m_s": {"300 K": [0.02, 0.2, 2.0, 16], "600 K": [0.018, 0.18, 1.8, 15], "900 K": [0.015, 0.15, 1.5, 12]}, "conductivity_over_relaxation_time_by_axis_1e18_per_ohm_m_s": {"a": {"300 K": [0.013, 0.14, 1.4, 14], "600 K": [0.014, 0.14, 1.4, 12], "900 K": [0.012, 0.12, 1.2, 9.8]}, "c": {"300 K": [0.033, 0.33, 3.2, 21], "600 K": [0.028, 0.28, 2.7, 20], "900 K": [0.022, 0.22, 2.2, 17]}}, "fermi_level_above_the_conduction_band_bottom_eV": {"300 K": [-0.1, -0.04, 0.04, 0.21], "600 K": [-0.26, -0.14, -0.01, 0.18], "900 K": [-0.45, -0.27, -0.08, 0.14]}, "conductivity_mass_in_electron_masses": {"300 K": [1.4, 1.4, 1.4, 1.7], "600 K": [1.5, 1.5, 1.6, 1.9], "900 K": [1.8, 1.8, 1.9, 2.3]}, "seebeck_mass_in_electron_masses": {"300 K": [1.6, 1.6, 1.5, 1.8], "600 K": [1.6, 1.6, 1.6, 1.9], "900 K": [1.7, 1.7, 1.7, 1.8]}, "highest_power_factor_over_relaxation_time_1e10_W_per_m_K2_s": {"300 K": 5.5, "600 K": 16, "900 K": 24}, "doping_at_that_power_factor_per_cm3": {"300 K": 1e+20, "600 K": 8e+20, "900 K": 8e+20}, "seebeck_coefficient_at_that_power_factor_microvolt_per_K": {"300 K": -146, "600 K": -115, "900 K": -157}, "gap_of_these_bands_eV": 4.06}, "ground_state": {"method": "r²SCAN", "program": "dft", "energy_above_hull_meV_per_atom": 13, "magnetic_order": "none"}, "notes_on_the_results": {"notes": ["The bands are r²SCAN's, corrected by a fit to HSE06's own levels at 51 k-points. Near the edges the fit misses a point that is left out of it by about 10 meV, on average.", "The bands have a gap of 4.06 eV, against a gap of 3.02 eV in r²SCAN with spin–orbit coupling.", "Within 0.3 eV of their bottom, the conduction bands have minima at Γ (one valley), at a point near k = (0.28, 0, 0.5) (6 valleys, in one spin–orbit branch, 0.26 eV higher), at A (one valley, in one spin–orbit branch, 0.28 eV higher) and at L (3 valleys, in one spin–orbit branch, 0.29 eV higher). Here k is in the reciprocal axes of the conventional cell. Near the valence band's top the fit misses one of HSE06's own levels by 56 meV. Valleys with a barrier of under 15 meV between them count as one. Where the coupling parts the spins, a valley that is named for a point may lie beside it.", "The remaining notes are on the crystal's structure and ground state.", "Without spin–orbit coupling, a wide gap in r²SCAN of an oxide of Bi is typically within about 10% of the measured edge of absorption."]}, "run_times": {"this_property": ["r²SCAN+SOC single point with band energies, 5 runs (18 atoms, 80 k-points): from 8 s (bands at 17 k-points) to 74 s (bands at 30 k-points) on 16 vCPUs, summing to 2.9 min.", "Gaussian-process model of a hybrid's correction to the bands, 4 runs: 1 to 3 s each on 4 vCPUs (AMD EPYC), summing to 7 s.", "HSE06+SOC single point with band energies, 4 runs (18 atoms, 36 k-points, light settings): from 5.7 min (bands at 9 k-points) to 16 min (bands at 12 k-points) on 16 vCPUs (Intel Xeon), summing to 43 min.", "BoltzTraP2, band interpolation and Boltzmann transport (18 atoms, 20 bands, 99 irreducible k-points): 6 s on 4 vCPUs (AMD EPYC).", "BoltzTraP2, band interpolation and search for valleys (18 atoms, 20 bands, 99 irreducible k-points): 3 s on 4 vCPUs (AMD EPYC).", "Together these used 12 vCPU-hours."]}}